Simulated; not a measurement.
{"material": "CaZr₀.₅Ti₀.₅O₃/KNbO₃ on NdScO₃(001)", "family": "junctions of perovskite oxides", "design": {"substrate": "NdScO3", "face": "001", "first": "CaZr0.5Ti0.5O3", "second": "KNbO3"}, "junction": "CaZr₀.₅Ti₀.₅O₃/KNbO₃ on NdScO₃(001)", "structure": "perovskite", "substrate": "NdScO₃", "face": "(001)", "method": {"program": "dft", "version": "0.2.0 for most permittivities and relaxations of superlattices", "settings": "PAW at 520 eV. Each layer is relaxed in r²SCAN as a strained bulk crystal. Its band edges are those of a dielectric-dependent hybrid, which is PBE0 with its share of exact exchange set once to the inverse of the layer's electronic permittivity in r²SCAN. r²SCAN adds the shifts from a finer k-mesh and from spin–orbit coupling. The potentials at the atoms of an r²SCAN superlattice line up the two layers, whose middles are held while the interfaces relax, and the barriers are the mean of its two interfaces'."}, "check_against_measurements": {"summary": "The barrier for holes was compared with five measured junctions (Schafranek et al., 2011; Treske et al., 2015; Baniecki et al., 2017; Kim et al., 2019; Hoffmann et al., 2026), which are too few for a verdict. Two of the five are photoemission values that their authors think 0.3 and 0.4 eV too small, and two more junctions were left out since laboratories disagree. Its mean error was 0.58 eV in a value, more than the measured values' mean size of 0.34 eV, and 0.43 eV in a change between two junctions, which beats predicting no change (0.73 eV) only through one of the five. Two barriers calculated as 1.1 eV were measured as 0.16 and 0.30 eV, and one calculated as −0.54 eV as 0.15 eV. HSE06, which hadn't been chosen beforehand, did better on the same five, with 0.37 eV in a value and 0.16 eV in a change. The barrier for electrons did worse than predicting no change, with a mean error of 1.2 eV on six junctions, whose values were derived from valence offsets and gaps, or from tunnelling fits that their authors call underestimates (Kim et al., 2017 and 2019; Cho et al., 2021). Alloys and the gaps are unchecked.", "properties": {"barrier for holes": {"bar": "missed, with too few cases, an error in a change of 0.43 eV, against a bar of 0.35 and 0.73 for predicting no change, and an error in a value of 0.58 eV, against a bar of 0.17", "least_change_taken_as_resolved": "0.75 eV"}}, "failed": {"barrier for electrons": "an error in a change of 0.83 eV, against a bar of 0.13 and 0.27 for predicting no change"}}, "warnings": "An alloy is one small ordered cell, the interfaces are undoped, and the atoms don't vibrate. Whether a layer could be grown, or would relax its strain, separate or take another structure, is untested. Each bulk layer keeps a centre of inversion, so a ferroelectric is calculated unpolarised. The superlattice's free planes can polarise. In five junctions with a titanate, barring their moves in the plane changed the r²SCAN line-up by up to 0.05 eV. Relaxed in the DFT code's r²SCAN, eleven alloys' lattice constants lay from 0.1% below to 0.8% above the interpolated ones, so an alloy's strains can be out by that much. Two B cations in equal amounts are in rock-salt order, whose gap may be far from a random alloy's. The layers share an AO plane at one interface and a BO₂ plane at the other, and the barriers are the mean of the two. Those planes leave no charge even where the cations' valences differ, so any electron gas is left out.", "definitions": "The barrier for electrons is the second layer's conduction edge less the first's, and that for holes is the first's valence edge less the second's. Of the four methods, the last is the result, and the only one that the check against measurements speaks of. The substrate only sets the lattice in the plane. Strain is positive under tension, against a lattice that in an alloy is interpolated linearly between calculated ones.", "barriers_from_the_first_layer_into_the_second_eV": {"r²SCAN": {"electrons": -1.154, "holes": -0.158}, "HSE06": {"electrons": -1.411, "holes": -0.167}, "dielectric-dependent hybrid": {"electrons": -1.442, "holes": -0.339}, "that hybrid with spin–orbit coupling": {"electrons": -1.478, "holes": -0.339}}, "calculated_alignment": "straddling (type I)", "layers": [{"material": "CaZr₀.₅Ti₀.₅O₃", "is_an_ordered_model_of_an_alloy": true, "strains_along_the_cell_vectors_in_the_plane_percent": [2.66, 2.66], "principal_strains_in_the_plane_percent": [2.66, 2.66], "strain_along_the_growth_percent": -1.48, "mean_bonds_A": {"Zr–O": 2.108, "Ti–O": 1.99}, "mean_B_O_B_angles_degrees": {"in the plane": 152.3, "across the plane": 147.4}, "electronic_permittivity_r2scan": 4.88, "share_of_exact_exchange": 0.205, "orbitals_of_the_edges_r2scan": {"valence": {"O 2p": 0.992}, "conduction": {"O 2p": 0.029, "Zr 4d": 0.24, "Ti 3d": 0.727}}, "gap_eV": {"r²SCAN": 3.225, "HSE06": 4.368, "dielectric-dependent hybrid": 4.679, "that hybrid with spin–orbit coupling": 4.673}, "structure_before_relaxing_A": {"symbols": ["O", "O", "O", "O", "O", "O", "O", "O", "O", "O", "O", "O", "Zr", "Ti", "Ti", "Zr", "Ca", "Ca", "Ca", "Ca"], "cell": [[5.683, 0.0, 0.0], [0.0, 5.683, 0.0], [0.0, 0.0, 7.706858]], "positions": [[1.278675, 1.562825, -0.192674], [4.120175, 1.278675, 0.192674], [1.562825, 4.404325, -0.192674], [4.404325, 4.120175, 0.192674], [0.284147, 0.0, 1.926714], [2.557353, 2.8415, 1.926714], [1.278675, 1.562825, 4.046102], [4.120175, 1.278675, 3.660755], [1.562825, 4.404325, 4.046102], [4.404325, 4.120175, 3.660755], [-0.284147, 0.0, 5.780143], [3.125647, 2.8415, 5.780143], [0.0, 0.0, 0.0], [2.8415, 2.8415, 0.0], [0.0, 0.0, 3.853429], [2.8415, 2.8415, 3.853429], [2.8415, 0.0, 1.926714], [0.0, 2.8415, 1.926714], [2.8415, 0.0, 5.780143], [0.0, 2.8415, 5.780143]]}, "structure_after_relaxing_A": {"symbols": ["O", "O", "O", "O", "O", "O", "O", "O", "O", "O", "O", "O", "Zr", "Ti", "Ti", "Zr", "Ca", "Ca", "Ca", "Ca"], "cell": [[5.683, 0.0, 0.0], [0.0, 5.683, 0.0], [-0.011624, 0.0, 7.712936]], "positions": [[1.232135, 1.683317, 7.34045], [3.990042, 1.228068, 0.381053], [1.681334, 4.454932, 7.331882], [4.439241, 3.999683, 0.372486], [0.534666, 0.168251, 1.9961], [2.301022, 3.009751, 1.860368], [1.142729, 1.613432, 4.237521], [4.079447, 1.158183, 3.483982], [1.591929, 4.524817, 4.228953], [4.528646, 4.069568, 3.475414], [5.13671, -0.168251, 5.716836], [3.370354, 2.673249, 5.852568], [0.0, 0.0, -0.0], [2.8415, 2.8415, 0.0], [-0.005812, 0.0, 3.856468], [2.835688, 2.8415, 3.856468], [2.894631, -0.245999, 1.916953], [-0.058943, 2.595501, 1.939515], [2.776744, 0.245999, 5.795983], [0.047319, 3.087499, 5.773421]]}}, {"material": "KNbO₃", "is_an_ordered_model_of_an_alloy": false, "strains_along_the_cell_vectors_in_the_plane_percent": [0.55, 0.55], "principal_strains_in_the_plane_percent": [0.55, 0.55], "strain_along_the_growth_percent": -0.2, "mean_bonds_A": {"Nb–O": 2.004}, "mean_B_O_B_angles_degrees": {"in the plane": 180.0, "across the plane": 180.0}, "electronic_permittivity_r2scan": 5.76, "share_of_exact_exchange": 0.174, "orbitals_of_the_edges_r2scan": {"valence": {"O 2p": 1.0}, "conduction": {"Nb 4d": 1.0}}, "gap_eV": {"r²SCAN": 1.913, "HSE06": 2.79, "dielectric-dependent hybrid": 2.897, "that hybrid with spin–orbit coupling": 2.856}, "structure_before_relaxing_A": {"symbols": ["O", "O", "O", "O", "O", "O", "O", "O", "O", "O", "O", "O", "Nb", "Nb", "Nb", "Nb", "K", "K", "K", "K"], "cell": [[5.683, 0.0, 0.0], [0.0, 5.683, 0.0], [0.0, 0.0, 7.965814]], "positions": [[1.278675, 1.562825, -0.199174], [4.120175, 1.278675, 0.199174], [1.562825, 4.404325, -0.199174], [4.404325, 4.120175, 0.199174], [0.28411, 0.0, 1.991454], [2.55739, 2.8415, 1.991454], [1.278675, 1.562825, 4.182081], [4.120175, 1.278675, 3.783733], [1.562825, 4.404325, 4.182081], [4.404325, 4.120175, 3.783733], [-0.28411, 0.0, 5.974361], [3.12561, 2.8415, 5.974361], [0.0, 0.0, 0.0], [2.8415, 2.8415, 0.0], [0.0, 0.0, 3.982907], [2.8415, 2.8415, 3.982907], [2.8415, 0.0, 1.991454], [0.0, 2.8415, 1.991454], [2.8415, 0.0, 5.974361], [0.0, 2.8415, 5.974361]]}, "structure_after_relaxing_A": {"symbols": ["O", "O", "O", "O", "O", "O", "O", "O", "O", "O", "O", "O", "Nb", "Nb", "Nb", "Nb", "K", "K", "K", "K"], "cell": [[5.683, 0.0, 0.0], [0.0, 5.683, 0.0], [0.0, 0.0, 7.975807]], "positions": [[1.420755, 1.420757, 7.975786], [4.262255, 1.420743, 2.1e-05], [1.420745, 4.262257, 7.975786], [4.262245, 4.262243, 2.1e-05], [2.2e-05, 1.5e-05, 1.993952], [2.841478, 2.841515, 1.993952], [1.420755, 1.420757, 3.987924], [4.262255, 1.420743, 3.987883], [1.420745, 4.262257, 3.987924], [4.262245, 4.262243, 3.987883], [5.682978, -1.5e-05, 5.981855], [2.841522, 2.841485, 5.981855], [-0.0, -0.0, 0.0], [2.8415, 2.8415, 0.0], [-0.0, -0.0, 3.987904], [2.8415, 2.8415, 3.987904], [2.841485, -1e-06, 1.993952], [1.5e-05, 2.841499, 1.993952], [2.841515, 1e-06, 5.981855], [-1.5e-05, 2.841501, 5.981855]]}}], "superlattice": {"thicknesses_A": {"CaZr₀.₅Ti₀.₅O₃": 21.2, "KNbO₃": 25.9}, "atoms_held": [1, 3, 6, 8, 11, 14, 17, 20, 23, 26, 29, 31, 34, 36, 39, 42, 45, 48, 51, 53, 56, 59, 63, 66, 70, 73, 76, 79, 82, 85, 89, 92, 95, 98, 102, 105, 108, 111, 115, 118], "structure_before_relaxing_A": {"symbols": ["O", "O", "O", "O", "O", "O", "O", "O", "O", "O", "O", "O", "O", "O", "O", "O", "O", "O", "O", "O", "O", "O", "O", "O", "O", "O", "O", "O", "O", "O", "O", "O", "O", "Zr", "Zr", "Zr", "Ti", "Ti", "Ti", "Ti", "Ti", "Zr", "Zr", "Zr", "Ca", "Ca", "Ca", "Ca", "Ca", "Ca", "Ca", "Ca", "Ca", "Ca", "Ca", "O", "O", "O", "O", "O", "O", "O", "O", "O", "O", "O", "O", "O", "O", "O", "O", "O", "O", "O", "O", "O", "O", "O", "O", "O", "O", "O", "O", "O", "O", "O", "O", "O", "O", "O", "O", "O", "O", "O", "Nb", "Nb", "Nb", "Nb", "Nb", "Nb", "Nb", "Nb", "Nb", "Nb", "Nb", "Nb", "Nb", "K", "K", "K", "K", "K", "K", "K", "K", "K", "K", "K", "K", "K"], "cell": [[5.683, 0.0, 0.0], [0.0, 5.683, 0.0], [-0.031966, 0.0, 47.131947]], "positions": [[1.211793, 1.683317, 46.759461], [1.232135, 1.683317, 7.34045], [1.220511, 1.683317, 15.053386], [3.978418, 1.228068, 8.093989], [3.966794, 1.228068, 15.806925], [1.660992, 4.454932, 46.750893], [1.681334, 4.454932, 7.331882], [1.66971, 4.454932, 15.044818], [4.427617, 3.999683, 8.085422], [4.415993, 3.999683, 15.798358], [0.534666, 0.168251, 1.9961], [0.523042, 0.168251, 9.709036], [0.511418, 0.168251, 17.421972], [2.301022, 3.009751, 1.860368], [2.289398, 3.009751, 9.573304], [2.277774, 3.009751, 17.28624], [1.142729, 1.613432, 4.237521], [1.131105, 1.613432, 11.950457], [1.119481, 1.613432, 19.663393], [4.079447, 1.158183, 3.483982], [4.067823, 1.158183, 11.196918], [4.056199, 1.158183, 18.909854], [1.591929, 4.524817, 4.228953], [1.580305, 4.524817, 11.941889], [1.568681, 4.524817, 19.654825], [4.528646, 4.069568, 3.475414], [4.517022, 4.069568, 11.18835], [4.505398, 4.069568, 18.901286], [5.13671, 5.514749, 5.716836], [5.125086, 5.514749, 13.429772], [3.370354, 2.673249, 5.852568], [3.35873, 2.673249, 13.565504], [3.347106, 2.673249, 21.27844], [0.0, 0.0, 0.0], [5.671376, 0.0, 7.712936], [5.659752, 0.0, 15.425872], [2.829876, 2.8415, 7.712936], [2.818252, 2.8415, 15.425872], [5.677188, 0.0, 3.856468], [5.665564, 0.0, 11.569404], [5.65394, 0.0, 19.28234], [2.835688, 2.8415, 3.856468], [2.824064, 2.8415, 11.569404], [2.81244, 2.8415, 19.28234], [2.894631, 5.437001, 1.916953], [2.883007, 5.437001, 9.629889], [2.871383, 5.437001, 17.342825], [5.624057, 2.595501, 1.939515], [5.612433, 2.595501, 9.652451], [5.600809, 2.595501, 17.365387], [2.776744, 0.245999, 5.795983], [2.76512, 0.245999, 13.508919], [0.047319, 3.087499, 5.773421], [0.035695, 3.087499, 13.486357], [0.024071, 3.087499, 21.199293], [1.388789, 1.420757, 23.204505], [1.388789, 1.420757, 31.180312], [1.388789, 1.420757, 39.156119], [4.230289, 1.420743, 23.204547], [4.230289, 1.420743, 31.180354], [4.230289, 1.420743, 39.156161], [4.262255, 1.420743, 2.1e-05], [1.388779, 4.262257, 23.204505], [1.388779, 4.262257, 31.180312], [1.388779, 4.262257, 39.156119], [4.230279, 4.262243, 23.204547], [4.230279, 4.262243, 31.180354], [4.230279, 4.262243, 39.156161], [4.262245, 4.262243, 2.1e-05], [5.651056, 1.5e-05, 25.198478], [5.651056, 1.5e-05, 33.174285], [5.651056, 1.5e-05, 41.150092], [2.809512, 2.841515, 25.198478], [2.809512, 2.841515, 33.174285], [2.809512, 2.841515, 41.150092], [1.388789, 1.420757, 27.19245], [1.388789, 1.420757, 35.168257], [1.388789, 1.420757, 43.144064], [4.230289, 1.420743, 27.192409], [4.230289, 1.420743, 35.168216], [4.230289, 1.420743, 43.144023], [1.388779, 4.262257, 27.19245], [1.388779, 4.262257, 35.168257], [1.388779, 4.262257, 43.144064], [4.230279, 4.262243, 27.192409], [4.230279, 4.262243, 35.168216], [4.230279, 4.262243, 43.144023], [5.651012, 5.682985, 21.210574], [5.651012, 5.682985, 29.186381], [5.651012, 5.682985, 37.162188], [5.651012, 5.682985, 45.137995], [2.809556, 2.841485, 29.186381], [2.809556, 2.841485, 37.162188], [2.809556, 2.841485, 45.137995], [5.651034, 0.0, 23.204526], [5.651034, 0.0, 31.180333], [5.651034, 0.0, 39.15614], [2.809534, 2.8415, 23.204526], [2.809534, 2.8415, 31.180333], [2.809534, 2.8415, 39.15614], [2.8415, 2.8415, -0.0], [5.651034, 0.0, 27.19243], [5.651034, 0.0, 35.168237], [5.651034, 0.0, 43.144044], [2.809534, 2.8415, 27.19243], [2.809534, 2.8415, 35.168237], [2.809534, 2.8415, 43.144044], [2.809519, 5.682999, 25.198478], [2.809519, 5.682999, 33.174285], [2.809519, 5.682999, 41.150092], [5.651049, 2.841499, 25.198478], [5.651049, 2.841499, 33.174285], [5.651049, 2.841499, 41.150092], [2.809549, 1e-06, 21.210574], [2.809549, 1e-06, 29.186381], [2.809549, 1e-06, 37.162188], [2.809549, 1e-06, 45.137995], [5.651019, 2.841501, 29.186381], [5.651019, 2.841501, 37.162188], [5.651019, 2.841501, 45.137995]]}, "structure_after_relaxing_A": {"symbols": ["O", "O", "O", "O", "O", "O", "O", "O", "O", "O", "O", "O", "O", "O", "O", "O", "O", "O", "O", "O", "O", "O", "O", "O", "O", "O", "O", "O", "O", "O", "O", "O", "O", "Zr", "Zr", "Zr", "Ti", "Ti", "Ti", "Ti", "Ti", "Zr", "Zr", "Zr", "Ca", "Ca", "Ca", "Ca", "Ca", "Ca", "Ca", "Ca", "Ca", "Ca", "Ca", "O", "O", "O", "O", "O", "O", "O", "O", "O", "O", "O", "O", "O", "O", "O", "O", "O", "O", "O", "O", "O", "O", "O", "O", "O", "O", "O", "O", "O", "O", "O", "O", "O", "O", "O", "O", "O", "O", "O", "Nb", "Nb", "Nb", "Nb", "Nb", "Nb", "Nb", "Nb", "Nb", "Nb", "Nb", "Nb", "Nb", "K", "K", "K", "K", "K", "K", "K", "K", "K", "K", "K", "K", "K"], "cell": [[5.683, 0.0, 0.0], [0.0, 5.683, 0.0], [-0.031966, 0.0, 47.131947]], "positions": [[1.210794, 1.683642, 47.020585], [1.232135, 1.683317, 7.34045], [1.222358, 1.676759, 15.031223], [3.978418, 1.228068, 8.093989], [3.954426, 1.223855, 15.795076], [1.672898, 4.478816, 47.021392], [1.681334, 4.454932, 7.331882], [1.660163, 4.45493, 15.04647], [4.427617, 3.999683, 8.085422], [4.408131, 4.009342, 15.823188], [0.484801, 0.159623, 2.020548], [0.523042, 0.168251, 9.709036], [0.490346, 0.192152, 17.418346], [2.349506, 2.988736, 1.924783], [2.289398, 3.009751, 9.573304], [2.266952, 2.984303, 17.270031], [1.144713, 1.62102, 4.250146], [1.131105, 1.613432, 11.950457], [0.979089, 1.669694, 19.609139], [4.073312, 1.139633, 3.506837], [4.067823, 1.158183, 11.196918], [4.015349, 1.189868, 18.893178], [1.616959, 4.533555, 4.240921], [1.580305, 4.524817, 11.941889], [1.383816, 4.429173, 19.493415], [4.557607, 4.049196, 3.509767], [4.517022, 4.069568, 11.18835], [4.381538, 4.120371, 19.004148], [5.130285, 5.50982, 5.728907], [5.125086, 5.514749, 13.429772], [3.390361, 2.661783, 5.874819], [3.35873, 2.673249, 13.565504], [3.170887, 2.811013, 21.306639], [0.008754, -0.063362, 0.007746], [5.671376, 0.0, 7.712936], [5.652561, 0.007386, 15.415338], [2.829876, 2.8415, 7.712936], [2.807529, 2.826482, 15.420343], [5.636903, -0.006504, 3.86613], [5.665564, 0.0, 11.569404], [5.696871, 0.001976, 19.246482], [2.826071, 2.852698, 3.904447], [2.824064, 2.8415, 11.569404], [2.750804, 2.763789, 19.259625], [2.843022, 5.451269, 1.937001], [2.883007, 5.437001, 9.629889], [2.879869, 5.401336, 17.342329], [5.639103, 2.57287, 1.964766], [5.612433, 2.595501, 9.652451], [5.566661, 2.631071, 17.433039], [2.768793, 0.250564, 5.80698], [2.76512, 0.245999, 13.508919], [0.04585, 3.088506, 5.783395], [0.035695, 3.087499, 13.486357], [-0.088691, 3.154214, 21.148904], [1.354549, 1.417176, 23.078251], [1.388789, 1.420757, 31.180312], [1.42244, 1.4349, 39.140335], [4.236706, 1.402847, 23.313903], [4.230289, 1.420743, 31.180354], [4.264713, 1.422468, 39.156654], [4.047107, 1.306744, 0.349331], [1.353286, 4.173096, 23.052711], [1.388779, 4.262257, 31.180312], [1.427379, 4.2602, 39.138958], [4.22735, 4.230573, 23.329682], [4.230279, 4.262243, 31.180354], [4.259304, 4.272185, 39.152089], [4.408314, 4.054617, 0.366829], [5.717138, -0.022576, 25.209529], [5.651056, 1.5e-05, 33.174285], [5.693664, -0.016991, 41.121063], [2.727774, 2.823429, 25.210626], [2.809512, 2.841515, 33.174285], [2.802617, 2.834699, 41.138164], [1.360953, 1.414355, 27.224736], [1.388789, 1.420757, 35.168257], [1.382965, 1.409443, 43.151774], [4.202793, 1.431144, 27.176687], [4.230289, 1.420743, 35.168216], [4.236408, 1.413054, 43.069887], [1.365167, 4.267671, 27.227388], [1.388779, 4.262257, 35.168257], [1.402998, 4.236633, 43.152448], [4.196627, 4.254696, 27.175977], [4.230279, 4.262243, 35.168216], [4.215731, 4.249614, 43.072447], [5.425524, 5.55269, 21.291802], [5.626022, 5.68049, 29.194511], [5.651012, 5.682985, 37.162188], [5.542582, 5.657502, 45.059151], [2.807587, 2.83876, 29.189611], [2.809556, 2.841485, 37.162188], [2.936848, 2.829201, 45.135272], [5.630688, 0.154502, 23.183475], [5.651034, 0.0, 31.180333], [5.513028, 0.008627, 39.157888], [2.828417, 2.977355, 23.232593], [2.809534, 2.8415, 31.180333], [2.671734, 2.850872, 39.134586], [2.777751, 2.808338, -0.042132], [5.802866, 0.002666, 27.187112], [5.651034, 0.0, 35.168237], [5.639987, 0.160227, 43.132243], [2.950103, 2.844999, 27.207332], [2.809534, 2.8415, 35.168237], [2.815075, 2.995955, 43.092315], [2.84591, 5.718803, 25.223393], [2.809519, 5.682999, 33.174285], [2.770241, 5.729725, 41.125172], [5.692823, 2.876332, 25.22473], [5.651049, 2.841499, 33.174285], [5.621539, 2.886493, 41.123984], [2.799707, 0.062602, 21.229323], [2.846369, 0.000621, 29.204199], [2.809549, 1e-06, 37.162188], [2.805405, 0.069459, 45.058511], [5.684912, 2.841745, 29.205765], [5.651019, 2.841501, 37.162188], [5.6441, 2.906303, 45.064662]]}}, "run_times": ["r²SCAN relaxation of a strained layer in the DFT code, 4 runs (20 atoms): 21 to 106 s each on 16 vCPUs (AMD EPYC, Intel Xeon).", "r²SCAN bands and permittivity of a strained layer in the DFT code, 2 runs (20 atoms): 80 to 143 s each on 16 vCPUs (Intel Xeon).", "r²SCAN, HSE06, dielectric-dependent hybrid and spin–orbit levels of a strained layer in the DFT code, 2 runs (20 atoms): 98 to 179 s each on 16 vCPUs (Intel Xeon).", "r²SCAN relaxation of the superlattice (120 atoms): 300 s on 16 vCPUs (Intel Xeon)."]}